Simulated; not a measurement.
{"formula": "CoBr2", "space_group": "P-3m1", "property": "the elastic constants, and the bulk, shear and Young's moduli, in a hybrid", "method": {"name": "small strains in a hybrid, starting from the crystal as relaxed in PBE0", "program": "dft", "run_in": "PBE0", "as_run": ["The DFT code strained the relaxed crystal in PBE0. Its stresses aren't corrected for its coarse k-mesh, since r²SCAN may not hold this insulator's state."], "by_quantity": ["bulk modulus: PBE0, Hill's mean"], "in_general": "The crystal is strained slightly along each independent direction, in the hybrid that relaxed it and its own magnetic order. Each cell's atoms are relaxed on a coarse k-mesh, and r²SCAN's change of stress on a fine one corrects for that, except in a magnetic or correlated insulator, or where a strain nearly closes r²SCAN's gap. The moduli are Hill's means at 0 K. The DFT code relaxes the crystal and each strained cell's atoms, and gives the stresses. Our own scripts combine them and fit the constants."}, "notes": ["The DFT code strained the relaxed crystal in PBE0. Its stresses aren't corrected for its coarse k-mesh, since r²SCAN may not hold this insulator's state."], "caution": "Some of these results are doubtful; see the notes after them.", "structure": {"cell": {"a": 3.77, "c": 6.962}, "sites": [["Co", "1a", 0, 0, 0], ["Br", "2d", "1/3", "2/3", 0.2049]], "relaxed_in": "PBE0", "starting_structure": "a calculated one from the Materials Project"}, "values": {"bulk_modulus_in_GPa": 10, "shear_modulus_in_GPa": 6, "Young's_modulus_in_GPa": 15}, "notes_on_the_results": {"notes": ["Elastic constants in GPa (atoms relaxed under strains of about 1%, x along a and y in the plane of a and b): C₁₁ = 58.7, C₁₂ = 18.6, C₁₃ = 0.7, C₃₃ = 2.2, C₄₄ = 0.5, C₁₄ = −0.2.", "A polycrystal, by Hill's mean: bulk modulus 9.9 GPa, shear modulus 6.0 GPa, Young's modulus 15.0 GPa, Poisson's ratio 0.25. The crystal is so anisotropic that the mean is only a rough guide, since Reuss's and Voigt's bounds put the bulk modulus between 2.2 and 17.7 GPa and the shear modulus between 1.1 and 10.9 GPa."]}, "run_times": {"this_calculation": ["PBE0 relaxation in a fixed cell for the elastic constants, 5 runs (6 atoms, 36 k-points, spin-polarised): from 42 s (1 step) to 5.2 min (5 steps) on 16 vCPUs, summing to 15 min."]}}